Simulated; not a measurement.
{"formula": "CdTaSbO6", "space_group": "P-31c", "property": "Mössbauer parameters", "of": {"nucleus": "121Sb"}, "method": {"name": "r²SCAN", "program": "dft", "known_error": "In our tests its isomer shifts missed 16 measured ones by 0.5 mm/s on average, and its quadrupole couplings missed 83 measured ones of various elements, three of them Sb's, by 10% in the median."}, "notes": ["The parameters are for atoms at rest. Velocities are for the γ ray of 37.13 keV. The coupling is eQVzz, for the ground level's tabulated quadrupole moment Q of −543 mb (Stone, IAEA, INDC(NDS)-0833, 2021).", "The isomer shift is against InSb, from the density at the nucleus by a straight line that is fitted to the measured shifts of 16 sites. In our tests that line put InSb itself at +0.47 mm/s, and not at zero. How well it ranks similar crystals hasn't been tested.", "Spin–orbit coupling is left out, which can move the gradients at and beside Ta and Sb. In our tests it moved some heavy elements' by next to nothing, and Bi's in Bi₂Se₃ by over half.", "The remaining notes are on the crystal's structure and ground state.", "In a wide-gap oxide of Ti, V, Nb, Ta, Mo or W, the gap in r²SCAN is typically 0 to 15% below the measured edge of absorption, by our tests."], "structure": {"cell": {"a": 5.287, "c": 9.562}, "sites": [["Cd", "2b", 0, 0, 0], ["Ta", "2c", "1/3", "2/3", 0.25], ["Sb", "2d", "2/3", "1/3", 0.25], ["O", "12i", -0.001, 0.3671, 0.1381]], "relaxed_in": "r²SCAN", "starting_structure": "a calculated one from the Alexandria database"}, "values": {"sites": {"Sb": {"isomer_shift_mm_per_s": 8.11, "quadrupole_coupling_mm_per_s": -1.26, "Vzz_1e21_V_per_m2": 2.89, "asymmetry": 0, "Vzz_axis": "along c"}}}, "ground_state": {"method": "r²SCAN", "program": "dft", "energy_above_hull_meV_per_atom": 58, "magnetic_order": "none"}, "notes_on_the_results": {"notes": ["By Löwdin's projections, Sb's valence shell holds 0.98 s and 1.75 p electrons, of which the p orbital along the axis of Vzz holds 0.57 electrons, and the two across it 0.59 each on average. These counts move charge from anions to cations, so they compare only between sites with like neighbours, and to about 0.03 electron. In our tests an imbalance of under 0.2 electron followed the gradient poorly. In a few test crystals an s electron was worth about −19 mm/s of shift, and a p electron +1."]}, "run_times": {"this_property": ["r²SCAN single point with electric field gradients (18 atoms, 196 k-points): 16 s on 4 vCPUs (Intel Xeon).", "r²SCAN single point (18 atoms, 196 k-points): 21 s on 4 vCPUs (Intel Xeon).", "Together these used 2.5 vCPU-minutes."]}}